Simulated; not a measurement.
{"molecule": "WHF5", "what": "How pentafluorohydridotungsten ionises, takes up an electron and breaks into ions, in the gas", "formula": "HF5W", "about": "Each species is calculated as one molecule in vacuum, in its lowest form found. Molecules are chosen to fill series, and some have never been made.", "series": ["The ions of WF5X, in the gas", "The ions of WHX5, in the gas", "The ions of WH₆₋ₙFₙ, in the gas", "The ions of WHFₙ, in the gas", "Ions by the loss of X from WF5X, in the gas", "Ions by the loss of H from WHX5, in the gas", "Ions by the loss of H from WH₆₋ₙFₙ, in the gas", "Ions by the loss of H from WHFₙ, in the gas", "Ions by the loss of F from WF5X, in the gas", "Ions by the loss of X from WHX5, in the gas", "Ions by the loss of F from WH₆₋ₙFₙ, in the gas", "Ions by the loss of F from WHFₙ, in the gas"], "method": {"program": "PySCF 2.15.1, with density fitting. Our own code converges most of its orbitals, by direct minimisation, moves the atoms, and does some of its sums in a faster order.", "structures": "Relaxed in ωB97X-D3(BJ) and def2-TZVP (def2-SVP on C and H past 12 atoms), with core potentials beyond Kr, and with diffuse s and p functions for an anion. Differences of its forces gave the harmonic vibrations. Hirshfeld's charges and spins rest on spherical, spin-restricted Hartree–Fock atoms in their ground configurations, with fractional fillings.", "search": "A neutral's shapes, conformers and spins were searched with the learned potential OrbMol-v2, and then with DFT. Each ion was relaxed in its likely spins, first in def2-SVP, from the neutral's structure, from forms that the potential proposed and, with up to 8 atoms, from stretched and bent ones. It's the lowest form that any start reached, even if its bonds changed. Other isomers weren't searched for, and may lie lower.", "energies": "Differences of single points on those structures, with all electrons and scalar relativity (X2C), in x2c-TZVPPall with diffuse s, p and d functions (on H, x2c-TZVPall with a diffuse s). Each electronic state is the lowest found in ωB97X-D3(BJ), and the other methods start from it. Open shells are unrestricted, and so is a singlet where that was found to lower it. The main method is ωB97M-V, whose VV10 term is added after convergence, and B2GP-PLYP is a double hybrid. Each species has the spin that is lowest in ωB97M-V, unless all three other functionals put another lower. PBE0, and r²SCAN more so, tend to spread a hole or an extra electron too widely, which makes such ions too stable. An anion counts only if it holds its electron, in ωB97M-V and at its own structure, since the energy of one that doesn't depends on the basis.", "CCSD(T)": "On BHandHLYP's determinant of the same state, in x2c-QZVPPall with diffuse s to f functions (on H, x2c-TZVPPall with diffuse s and p). The empty orbitals are cut to the natural ones with fillings over about 10⁻⁴, and MP2 adds the rest. The valence is correlated, with the outer core of groups 1 to 12 and the filled d shell of groups 13 and 14. It isn't extrapolated to a complete basis.", "shared_terms": "Every method's value includes the same spin–orbit shift, from two-component X2C with Boettger's screening, in a split-valence basis, with 30% exact and 70% non-collinear Slater exchange, whose spin part is scaled where a transition metal's spin would otherwise change. In tests that scaling itself lowered a state by up to 0.14 eV (2% of an ionisation energy), and which states had it isn't recorded. The shift can also miss much of a degenerate level's lowering, which matters most in small radicals of heavy metals. Adiabatic values and thresholds are for 0 K, with the same unscaled zero-point energies. Vertical ones have none. An affinity is positive where the anion lies below the neutral.", "neutrals_whose_search_was_refined_in_PBE0-D3(BJ)_in_dft": ["WHF5", "WF5", "WHF4"]}, "checks_against_measurements": ["On 24 measured vertical ionisation energies of transition metals' compounds (d⁰ and d¹⁰ halides and oxides, metallocenes and two carbonyls), ωB97M-V is off by a mean of 0.22 eV (2.3%), which passes the limit of 5% that was set beforehand, as do its trends. It had no case like this one, so this counts as unchecked.", "On 23 measured adiabatic ionisation energies of transition metals' compounds (small oxides, carbonyls, Cp compounds and three monofluorides), ωB97M-V is off by a mean of 0.22 eV (2.9%), which passes the limit of 5% that was set beforehand, as do its trends. It had no case like this one, so this counts as unchecked.", "On 36 measured adiabatic electron affinities of transition metals' compounds (mostly oxides and carbonyls, with only two halides), ωB97M-V is off by a mean of 0.20 eV (9.8%), which passes the limit of 12% that was set beforehand, as do its trends. It had no case like this one, so this counts as unchecked.", "On 14 measured vertical detachment energies (two thirds of them of metal halides' closed-shell anions), ωB97M-V is off by a mean of 0.13 eV (2.7%), but that is too few to judge. It gave no value for 1 more. Its mean signed error is -2.0%, and its largest is 0.22 eV. Its differences between related molecules are 17% off, and 5 of the 5 that are clearly not zero have the right sign. The other methods' mean errors are PBE0-D3(BJ) 11.1% on 14, r²SCAN-D4 15.0% on 14, B2GP-PLYP-D3(BJ) 5.4% on 14, CCSD(T) 1.2% on 14.", "On 16 measured thresholds of dissociative ionisation (of halomethanes, three hydrides and three carbonyls), ωB97M-V is off by a mean of 0.25 eV (2.1%), which passes the limit of 3% that was set beforehand, as do its trends. It had no case like this one, so this counts as unchecked.", "Vertical affinities and the other thresholds have no check of their own."], "check_of_the_search": "120 of these molecules, of up to 25 atoms, were drawn at random and calculated again from other starts, with twice the search. Of 63 main-group ones, 59 kept their ionisation energies and adiabatic affinity within 0.05 eV (about 0.5% of an ionisation energy), and in 1 a value changed by over 0.2 eV or only one search found the ion. Of 57 with a transition metal, 54 kept their ionisation energies and adiabatic affinity within 0.05 eV (about 0.5% of an ionisation energy), and in none a value changed by over 0.2 eV or only one search found the ion.", "check_in_a_second_code": "Psi4 1.11 repeated ωB97M-V's single points for 56 small molecules drawn at random, from its own first guess and with no search for the electronic state. Of 99 adiabatic ionisation energies and affinities, 88 agree within 0.02 eV (about 0.2% of an ionisation energy, or 1% of an affinity), and 9 differ by over 0.1 eV. In 8 of those Psi4's total energies are the higher, as they would be if it stopped in a higher state. The median difference is 0.3 meV. ", "ionisation": {"vertical_ionisation_energy": {"eV": {"ωB97M-V": 13.02, "PBE0-D3(BJ)": 12.75, "r²SCAN-D4": 12.42, "B2GP-PLYP-D3(BJ)": 12.79, "CCSD(T)": 12.96}, "agreement": "They agree on its sign, and span 0.60 eV (5% of ωB97M-V's).", "of_which_eV": {"spin–orbit": 0.0}}, "adiabatic_ionisation_energy": {"the_ion_is": "rearranged", "eV": {"ωB97M-V": 8.86, "PBE0-D3(BJ)": 8.96, "r²SCAN-D4": 9.2, "B2GP-PLYP-D3(BJ)": 8.95, "CCSD(T)": 8.92}, "agreement": "They agree on its sign, and span 0.34 eV (4% of ωB97M-V's).", "of_which_eV": {"zero-point": 0.01, "spin–orbit": -0.06}}, "the_ion's_relaxation_from_the_neutral's_structure_in_ωB97M-V_eV": -4.1, "the_orbital_that_is_emptied_in_ωB97M-V": {"percent_on": {"F 2p": 38, "H 1s": 37, "W 5d": 18, "W 6s": 4}, "rms_radius_Å": 1.6, "without_that_electron_it_is_a": "doublet"}, "notes": ["WHF5⁺ has 1 stretched or broken W–H bond (2.94 Å) and 1 new F–H contact at a bonding distance (0.94 Å).", "A spectrum is unlikely to show the adiabatic value, since that form is so unlike the neutral, and a barrier may lie between them.", "In the search's def2-SVP, the lowest form with the neutral's bonds is a doublet 2.6 eV higher, which may not be a minimum."]}, "attachment": {"vertical_electron_affinity": {"eV": {"ωB97M-V": 2.26, "PBE0-D3(BJ)": 2.11, "r²SCAN-D4": 1.79, "B2GP-PLYP-D3(BJ)": 2.11, "CCSD(T)": 2.2}, "agreement": "They agree on its sign, and span 0.47 eV (21% of ωB97M-V's).", "of_which_eV": {"spin–orbit": 0.01}}, "adiabatic_electron_affinity": {"eV": {"ωB97M-V": 3.17, "PBE0-D3(BJ)": 2.92, "r²SCAN-D4": 2.68, "B2GP-PLYP-D3(BJ)": 3.04, "CCSD(T)": 3.16}, "agreement": "They agree on its sign, and span 0.49 eV (15% of ωB97M-V's).", "of_which_eV": {"zero-point": 0.1, "spin–orbit": 0.06}}, "anion's_vertical_detachment_energy": {"eV": {"ωB97M-V": 3.81, "PBE0-D3(BJ)": 3.61, "r²SCAN-D4": 3.25, "B2GP-PLYP-D3(BJ)": 3.58, "CCSD(T)": 3.7}, "agreement": "They agree on its sign, and span 0.56 eV (15% of ωB97M-V's).", "of_which_eV": {"spin–orbit": 0.09}}, "the_ion's_relaxation_from_the_neutral's_structure_in_ωB97M-V_eV": -0.76, "the_extra_electron's_orbital_in_the_relaxed_anion_in_ωB97M-V": {"percent_on": {"W 5d": 71, "F 2p": 23, "beyond the free atoms' filled and partly filled shells": 5}, "rms_radius_Å": 1.3, "without_that_electron_it_is_a": "singlet"}}, "breaking": {"a_threshold_is": "The least energy that an electron has to bring, for two parts at rest in their lowest forms. An ion can appear later than that, since no barrier or rate of breaking is calculated, and attachment happens only at the molecule's resonances, which aren't calculated either. A negative threshold means that the step gives out energy. To break a bond into neutrals or an ion pair, an electron usually has to excite the molecule first, which can take several eV more than the energy given. Only the breaks that are listed were calculated, and another, such as one within a ligand or the loss of H2 or HX, may need less.", "breaks": [{"parts": [{"species": "WF5", "name": "tungsten pentafluoride", "spins": {"WF5": "doublet", "WF5⁺": "singlet", "WF5⁻": "triplet"}, "in_ωB97M-V_eV": {"adiabatic ionisation energy": 9.18, "adiabatic electron affinity": 2.35}}, {"species": "H", "name": "hydrogen atom", "spins": {"H": "doublet", "H⁺": "singlet", "H⁻": "singlet"}, "in_ωB97M-V_eV": {"adiabatic ionisation energy": 13.45, "adiabatic electron affinity": 0.76}}], "thresholds": [{"bond dissociation energy at 0 K": "WHF5 → WF5 + H", "eV": {"ωB97M-V": 1.91, "PBE0-D3(BJ)": 1.97, "r²SCAN-D4": 2.24, "B2GP-PLYP-D3(BJ)": 1.95, "CCSD(T)": 1.99}, "agreement": "They agree on its sign, and span 0.33 eV (17% of ωB97M-V's).", "of_which_eV": {"zero-point": -0.28, "spin–orbit": -0.1}}, {"dissociative ionisation": "e⁻ + WHF5 → WF5⁺ + H + 2 e⁻", "eV": {"ωB97M-V": 11.09, "PBE0-D3(BJ)": 10.97, "r²SCAN-D4": 10.94, "B2GP-PLYP-D3(BJ)": 10.94, "CCSD(T)": 11.1}, "agreement": "They agree on its sign, and span 0.16 eV (1% of ωB97M-V's).", "of_which_eV": {"zero-point": -0.22, "spin–orbit": -0.03}, "dissociation_energy_of_WHF5⁺_into_these_in_ωB97M-V_eV": 2.23}, {"dissociative ionisation": "e⁻ + WHF5 → WF5 + H⁺ + 2 e⁻", "eV": {"ωB97M-V": 15.36, "PBE0-D3(BJ)": 15.6, "r²SCAN-D4": 15.84, "B2GP-PLYP-D3(BJ)": 15.52, "CCSD(T)": 15.59}, "agreement": "They agree on its sign, and span 0.48 eV (3% of ωB97M-V's).", "of_which_eV": {"zero-point": -0.28, "spin–orbit": -0.1}, "dissociation_energy_of_WHF5⁺_into_these_in_ωB97M-V_eV": 6.5}, {"dissociative attachment": "e⁻ + WHF5 → WF5⁻ + H", "eV": {"ωB97M-V": -0.44, "PBE0-D3(BJ)": -0.28, "r²SCAN-D4": 0.11, "B2GP-PLYP-D3(BJ)": -0.33, "CCSD(T)": -0.41}, "agreement": "They disagree on its sign, and span 0.55 eV (125% of ωB97M-V's).", "of_which_eV": {"zero-point": -0.31, "spin–orbit": -0.05}, "dissociation_energy_of_WHF5⁻_into_these_in_ωB97M-V_eV": 2.73}, {"dissociative attachment": "e⁻ + WHF5 → WF5 + H⁻", "eV": {"ωB97M-V": 1.15, "PBE0-D3(BJ)": 1.38, "r²SCAN-D4": 1.56, "B2GP-PLYP-D3(BJ)": 1.44, "CCSD(T)": 1.27}, "agreement": "They agree on its sign, and span 0.41 eV (36% of ωB97M-V's).", "of_which_eV": {"zero-point": -0.28, "spin–orbit": -0.1}, "dissociation_energy_of_WHF5⁻_into_these_in_ωB97M-V_eV": 4.32}, {"ion pair": "e⁻ + WHF5 → WF5⁺ + H⁻ + e⁻", "eV": {"ωB97M-V": 10.33, "PBE0-D3(BJ)": 10.39, "r²SCAN-D4": 10.26, "B2GP-PLYP-D3(BJ)": 10.43, "CCSD(T)": 10.37}, "agreement": "They agree on its sign, and span 0.17 eV (2% of ωB97M-V's).", "of_which_eV": {"zero-point": -0.22, "spin–orbit": -0.03}}]}, {"parts": [{"species": "WHF4", "name": "tetrafluorohydridotungsten", "spins": {"WHF4": "doublet", "WHF4⁺": "singlet", "WHF4⁻": "triplet"}, "in_ωB97M-V_eV": {"adiabatic ionisation energy": 9.05, "adiabatic electron affinity": 2.37}}, {"species": "F", "name": "fluorine atom", "spins": {"F": "doublet", "F⁺": "triplet", "F⁻": "singlet"}, "in_ωB97M-V_eV": {"adiabatic ionisation energy": 17.43, "adiabatic electron affinity": 3.34}}], "thresholds": [{"bond dissociation energy at 0 K": "WHF5 → WHF4 + F", "eV": {"ωB97M-V": 4.22, "PBE0-D3(BJ)": 4.29, "r²SCAN-D4": 4.69, "B2GP-PLYP-D3(BJ)": 4.33, "CCSD(T)": 4.27}, "agreement": "They agree on its sign, and span 0.47 eV (11% of ωB97M-V's).", "of_which_eV": {"zero-point": -0.13, "spin–orbit": -0.04}}, {"dissociative ionisation": "e⁻ + WHF5 → WHF4⁺ + F + 2 e⁻", "eV": {"ωB97M-V": 13.27, "PBE0-D3(BJ)": 13.18, "r²SCAN-D4": 13.36, "B2GP-PLYP-D3(BJ)": 13.22, "CCSD(T)": 13.25}, "agreement": "They agree on its sign, and span 0.18 eV (1% of ωB97M-V's).", "of_which_eV": {"zero-point": -0.06, "spin–orbit": -0.03}, "dissociation_energy_of_WHF5⁺_into_these_in_ωB97M-V_eV": 4.41}, {"dissociative ionisation": "e⁻ + WHF5 → WHF4 + F⁺ + 2 e⁻", "eV": {"ωB97M-V": 21.65, "PBE0-D3(BJ)": 21.73, "r²SCAN-D4": 22.21, "B2GP-PLYP-D3(BJ)": 21.7, "CCSD(T)": 21.59}, "agreement": "They agree on its sign, and span 0.62 eV (3% of ωB97M-V's).", "of_which_eV": {"zero-point": -0.13, "spin–orbit": -0.04}, "dissociation_energy_of_WHF5⁺_into_these_in_ωB97M-V_eV": 12.79}, {"dissociative attachment": "e⁻ + WHF5 → WHF4⁻ + F", "eV": {"ωB97M-V": 1.85, "PBE0-D3(BJ)": 2.05, "r²SCAN-D4": 2.6, "B2GP-PLYP-D3(BJ)": 2.04, "CCSD(T)": 1.87}, "agreement": "They agree on its sign, and span 0.75 eV (41% of ωB97M-V's).", "of_which_eV": {"zero-point": -0.21, "spin–orbit": -0.01}, "dissociation_energy_of_WHF5⁻_into_these_in_ωB97M-V_eV": 5.02}, {"dissociative attachment": "e⁻ + WHF5 → WHF4 + F⁻", "eV": {"ωB97M-V": 0.89, "PBE0-D3(BJ)": 1.08, "r²SCAN-D4": 1.4, "B2GP-PLYP-D3(BJ)": 0.97, "CCSD(T)": 0.92}, "agreement": "They agree on its sign, and span 0.51 eV (57% of ωB97M-V's).", "of_which_eV": {"zero-point": -0.13, "spin–orbit": -0.03}, "dissociation_energy_of_WHF5⁻_into_these_in_ωB97M-V_eV": 4.06}, {"ion pair": "e⁻ + WHF5 → WHF4⁺ + F⁻ + e⁻", "eV": {"ωB97M-V": 9.93, "PBE0-D3(BJ)": 9.96, "r²SCAN-D4": 10.07, "B2GP-PLYP-D3(BJ)": 9.87, "CCSD(T)": 9.9}, "agreement": "They agree on its sign, and span 0.20 eV (2% of ωB97M-V's).", "of_which_eV": {"zero-point": -0.06, "spin–orbit": -0.02}}]}], "notes": ["In ωB97M-V the lowest dissociative ionisation here is e⁻ + WHF5 → WF5⁺ + H + 2 e⁻, at 11.09 eV. It's the lowest in the other methods too.", "In ωB97M-V the lowest dissociative attachment here is e⁻ + WHF5 → WF5⁻ + H, at -0.44 eV. It's the lowest in the other methods too."]}, "structures": [{"species": "WHF5", "spin": "singlet", "in_ωB97X-D3(BJ)": {"parts": [{"part": "W", "count": 1, "Hirshfeld_charge_e": 0.93}, {"part": "H", "count": 1, "distances_Å": {"W–H": 1.681}, "Hirshfeld_charge_e": -0.04}, {"part": "F", "count": 5, "distances_Å": {"W–F": 1.845}, "Hirshfeld_charge_e": -0.18}], "angles_degrees": {"F–W–F": [80, 83, 85, 92, 131, 142], "F–W–H": [73, 81, 129, 130]}, "zero_point_energy_eV": 0.569, "harmonic_wavenumbers_cm⁻¹": "6 203 230 258 289 324 375 610 651 699 708 750 842 1086 2139", "atoms_Å": "W 0.000 0.000 0.000; H 0.935 1.287 -0.544; F 0.669 0.590 1.615; F -0.505 -1.539 -0.893; F -1.003 0.872 -1.280; F -1.560 0.016 0.993; F 1.637 -0.844 -0.108"}}, {"species": "WHF5⁺", "spin": "doublet", "⟨S²⟩_in_ωB97M-V": 0.75, "starts_relaxed": {"by the learned potential": 20, "by DFT": 9}, "in_ωB97X-D3(BJ)": {"parts": [{"part": "W", "count": 1, "Hirshfeld_charge_e": 1.11, "Hirshfeld_spin": 0.79}, {"part": "H", "count": 1, "distances_Å": {"W–H": 2.938}, "Hirshfeld_charge_e": 0.31, "Hirshfeld_spin": 0.0}, {"part": "F", "count": 1, "distances_Å": {"W–F": 1.806}, "Hirshfeld_charge_e": -0.1, "Hirshfeld_spin": 0.08}, {"part": "F", "count": 2, "distances_Å": {"W–F": 1.796}, "Hirshfeld_charge_e": -0.09, "Hirshfeld_spin": 0.02}, {"part": "F", "count": 1, "distances_Å": {"W–F": 2.248}, "Hirshfeld_charge_e": -0.04, "Hirshfeld_spin": 0.01}, {"part": "F", "count": 1, "distances_Å": {"W–F": 1.819}, "Hirshfeld_charge_e": -0.12, "Hirshfeld_spin": 0.08}], "angles_degrees": {"F–W–F": [78, 82, 96, 108, 109, 135, 174], "F–W–H": [14, 64, 87, 172]}, "zero_point_energy_eV": 0.577, "harmonic_wavenumbers_cm⁻¹": "109 117 172 173 194 220 227 253 291 549 762 776 784 809 3868", "atoms_Å": "W 0.000 0.000 0.000; H 0.831 2.475 -1.347; F -0.284 -1.528 0.921; F -0.131 -0.735 -1.633; F 0.110 1.885 -1.220; F -1.063 1.032 1.014; F 1.724 0.512 0.271"}}, {"species": "WHF5⁻", "spin": "doublet", "⟨S²⟩_in_ωB97M-V": 0.75, "starts_relaxed": {"by the learned potential": 20, "by DFT": 8}, "in_ωB97X-D3(BJ)": {"parts": [{"part": "W", "count": 1, "Hirshfeld_charge_e": 0.57, "Hirshfeld_spin": 0.81}, {"part": "H", "count": 1, "distances_Å": {"W–H": 1.755}, "Hirshfeld_charge_e": -0.18, "Hirshfeld_spin": 0.01}, {"part": "F", "count": 2, "distances_Å": {"W–F": 1.924}, "Hirshfeld_charge_e": -0.3, "Hirshfeld_spin": 0.07}, {"part": "F", "count": 2, "distances_Å": {"W–F": 1.861}, "Hirshfeld_charge_e": -0.23, "Hirshfeld_spin": 0.0}, {"part": "F", "count": 1, "distances_Å": {"W–F": 1.974}, "Hirshfeld_charge_e": -0.34, "Hirshfeld_spin": 0.05}], "angles_degrees": {"F–W–F": [89, 90, 92, 94, 173, 177], "F–W–H": [86, 87, 91, 179]}, "zero_point_energy_eV": 0.465, "harmonic_wavenumbers_cm⁻¹": "16 157 162 183 196 226 245 532 584 589 642 667 685 724 1893", "atoms_Å": "W 0.000 0.000 0.000; H 1.233 0.468 -1.157; F 0.632 1.302 1.268; F -0.707 -1.310 -1.219; F -1.086 1.294 -0.779; F -1.357 -0.559 1.320; F 1.241 -1.235 0.633"}}], "run_times": ["ωB97X-D3(BJ) relaxations of a neutral species, with its vibrations, and its single points in four functionals and with spin–orbit coupling, and its ions at that structure, its Hartree–Fock orbitals and its dipole in small fields, in PySCF, 2 runs (6 to 7 atoms): 622 to 899 s each on 8 vCPUs (AMD EPYC).", "CCSD(T) in a quadruple-zeta basis, in PySCF, 12 runs (6 to 7 atoms): 224 to 2,657 s each on 32 vCPUs (AMD EPYC, Intel Xeon).", "search over the ions' shapes, conformers and spins, with the learned potential OrbMol-v2, 3 runs (6 to 7 atoms): 31 to 40 s each on 4 vCPUs (AMD EPYC).", "ωB97X-D3(BJ) relaxations of a cation, with its vibrations, and its single points in four functionals and with spin–orbit coupling, in PySCF, 2 runs (6 to 7 atoms): 441 to 1,124 s each on 8 vCPUs (AMD EPYC).", "ωB97X-D3(BJ) relaxations of an anion, with its vibrations, and its single points in four functionals and with spin–orbit coupling, in PySCF, 2 runs (6 to 7 atoms): 887 to 1,505 s each on 8 vCPUs (AMD EPYC, Intel Xeon).", "ωB97X-D3(BJ) relaxations of a neutral species, with its vibrations, and its single points in four functionals and with spin–orbit coupling, and its ions at that structure, its Hartree–Fock orbitals and its dipole in small fields, in PySCF, 3 runs (1 to 6 atoms): 6 to 838 s each on 4 vCPUs (AMD EPYC).", "CCSD(T) in a quadruple-zeta basis, in PySCF, 6 runs (1 atoms): 4 to 8 s each on 4 vCPUs (AMD EPYC).", "ωB97X-D3(BJ) relaxations of a cation, with its vibrations, and its single points in four functionals and with spin–orbit coupling, in PySCF, 3 runs (1 to 6 atoms): 4 to 578 s each on 4 vCPUs (AMD EPYC).", "ωB97X-D3(BJ) relaxations of an anion, with its vibrations, and its single points in four functionals and with spin–orbit coupling, in PySCF, 3 runs (1 to 6 atoms): 4 to 1,776 s each on 4 vCPUs (AMD EPYC).", "CCSD(T) in a quadruple-zeta basis, in PySCF, 6 runs (6 atoms): 168 to 1,181 s each on 16 vCPUs (AMD EPYC, Intel Xeon)."]}